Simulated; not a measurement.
{"series": "Core levels of the products of the adsorption of the compounds MF6 on Si₀.₅Ge₀.₅(100), with OH on each dimer's Si and H on its Ge, on alternate sides of the row", "what_changes": "the central atom M", "about": "These values are gathered from the members' own records, and the series may have further members that aren't given here. A pair of members is compared in the methods that have both. The methods disagree on it if two put it in opposite orders, each by more than any stated margin, and it's otherwise too close to tell if one is within that margin. Signs are counted likewise. A percentage is null where the mean size is within the margin. Agreement between methods doesn't show that they're right.", "quantities": [{"quantity": "F 1s binding energy from the clean face's vacuum level, in eV", "methods_and_checks": ["Plane-wave PAW DFT in VASP 6.6.1, as the difference of total energies with and without a core hole, corrected on a surface for the hole's periodic images. Each functional takes the same structure, which r²SCAN+rVV10 in our DFT code relaxed, mostly from a learned potential's proposal. Each element's binding energies are tied to one measured line, so the functionals' agreement on their size shows little, and it's their changes between members that test them. The runs have a frozen core, and on our test molecules r²SCAN's 2p shifts of Al, Si, P and S were on average 6 to 7% larger than all-electron PySCF's, by up to 0.6 eV, and some metals' were off by as large a share or more. A small shift whose initial- and final-state parts nearly cancel can be off by a larger one. A member with unlike atoms of an element gives the sort that its note names. Unless the quantity names an element, that atom can be of another element from one member to the next, as the one that binds comes first. Outside metals each face has its own zero, its vacuum level, so a change of binding energy between faces includes that of their potentials, and spectra wouldn't show it as it stands. Members can differ in their site and coverage, and their own records have the known errors."], "members": [{"member": "SF6", "note": "1s of F, bonded to Si of the surface; the mean of 1 at 690.20 and 1 at 690.19 in r²SCAN; its sort is unchecked against measurements", "r²SCAN": 690.19, "HSE06": 690.1, "PBEsol": 690.11}, {"member": "MoF6", "note": "1s of F in F6Mo, bonded to Mo, and to Si of the surface; its sort is unchecked against measurements", "r²SCAN": 690.56, "HSE06": 690.59, "PBEsol": 690.4}], "agreement": {"margin": 0.1, "all methods": {"on_each_member's_sign": {"agree": 2, "disagree": 0}, "on_each_pair's_order": {"agree": 1, "disagree": 0}}, "HSE06 against r²SCAN": {"on_each_member's_sign": {"agree": 2, "disagree": 0}, "on_each_pair's_order": {"agree": 1, "disagree": 0}, "mean_difference": -0.03, "mean_absolute_difference_as_percent_of_the_mean_size": 0.0, "mean_absolute_difference_in_changes_between_members_as_percent_of_their_mean_size": 32.4}, "PBEsol against r²SCAN": {"on_each_member's_sign": {"agree": 2, "disagree": 0}, "on_each_pair's_order": {"agree": 1, "disagree": 0}, "mean_difference": -0.12, "mean_absolute_difference_as_percent_of_the_mean_size": 0.0, "mean_absolute_difference_in_changes_between_members_as_percent_of_their_mean_size": 21.6}}}, {"quantity": "shift of the named atom's line from the free molecule's, in eV", "methods_and_checks": ["Plane-wave PAW DFT in VASP 6.6.1, as the difference of total energies with and without a core hole, corrected on a surface for the hole's periodic images. Each functional takes the same structure, which r²SCAN+rVV10 in our DFT code relaxed, mostly from a learned potential's proposal. Each element's binding energies are tied to one measured line, so the functionals' agreement on their size shows little, and it's their changes between members that test them. The runs have a frozen core, and on our test molecules r²SCAN's 2p shifts of Al, Si, P and S were on average 6 to 7% larger than all-electron PySCF's, by up to 0.6 eV, and some metals' were off by as large a share or more. A small shift whose initial- and final-state parts nearly cancel can be off by a larger one. A member with unlike atoms of an element gives the sort that its note names. Unless the quantity names an element, that atom can be of another element from one member to the next, as the one that binds comes first. Outside metals each face has its own zero, its vacuum level, so a change of binding energy between faces includes that of their potentials, and spectra wouldn't show it as it stands. Members can differ in their site and coverage, and their own records have the known errors."], "members": [{"member": "SF6", "note": "1s of F, bonded to Si of the surface; the mean of 1 at -4.68 and 1 at -4.69 in r²SCAN; counted from free SF6's F bonded to S; its sort is unchecked against measurements", "r²SCAN": -4.69, "HSE06": -4.79, "PBEsol": -4.68}, {"member": "MoF6", "note": "3d5/2 of Mo in F6Mo, bonded to 6 F, and to Ge of the surface; counted from free MoF6's Mo bonded to 6 F; its own record has a doubt; its sort is unchecked against measurements. Its energy was slow to settle, probably as electrons drifted into a level that the hole pulls down, so every functional's value may include some or all of that transfer.", "r²SCAN": -7.61, "HSE06": -7.88, "PBEsol": -7.32}], "agreement": {"margin": 0.1, "all methods": {"on_each_member's_sign": {"agree": 2, "disagree": 0}, "on_each_pair's_order": {"agree": 1, "disagree": 0}}, "HSE06 against r²SCAN": {"on_each_member's_sign": {"agree": 2, "disagree": 0}, "on_each_pair's_order": {"agree": 1, "disagree": 0}, "mean_difference": -0.185, "mean_absolute_difference_as_percent_of_the_mean_size": 3.0, "mean_absolute_difference_in_changes_between_members_as_percent_of_their_mean_size": 5.8}, "PBEsol against r²SCAN": {"on_each_member's_sign": {"agree": 2, "disagree": 0}, "on_each_pair's_order": {"agree": 1, "disagree": 0}, "mean_difference": 0.15, "mean_absolute_difference_as_percent_of_the_mean_size": 2.4, "mean_absolute_difference_in_changes_between_members_as_percent_of_their_mean_size": 9.6}}}, {"quantity": "shift from the substrate's own line, of a surface atom that the species has changed, in eV", "methods_and_checks": ["Plane-wave PAW DFT in VASP 6.6.1, as the difference of total energies with and without a core hole, corrected on a surface for the hole's periodic images. Each functional takes the same structure, which r²SCAN+rVV10 in our DFT code relaxed, mostly from a learned potential's proposal. Each element's binding energies are tied to one measured line, so the functionals' agreement on their size shows little, and it's their changes between members that test them. The runs have a frozen core, and on our test molecules r²SCAN's 2p shifts of Al, Si, P and S were on average 6 to 7% larger than all-electron PySCF's, by up to 0.6 eV, and some metals' were off by as large a share or more. A small shift whose initial- and final-state parts nearly cancel can be off by a larger one. A member with unlike atoms of an element gives the sort that its note names. Unless the quantity names an element, that atom can be of another element from one member to the next, as the one that binds comes first. Outside metals each face has its own zero, its vacuum level, so a change of binding energy between faces includes that of their potentials, and spectra wouldn't show it as it stands. Members can differ in their site and coverage, and their own records have the known errors."], "members": [{"member": "SF6", "note": "2p3/2 of surface Si bonded to O and 2 Ge, and to F of the species; its sort is unchecked against measurements", "r²SCAN": 2.08, "HSE06": 2.07, "PBEsol": 1.89}, {"member": "MoF6", "note": "3d5/2 of surface Ge bonded to H, Si and Ge, and to Mo of the species; its own record has a doubt; its sort is unchecked against measurements. Its energy was slow to settle, probably as electrons drifted into a level that the hole pulls down, so every functional's value may include some or all of that transfer.", "HSE06": 0.32, "PBEsol": -0.01}]}]}